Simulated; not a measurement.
{"formula": "K2PtTe2", "space_group": "Immm", "property": "relaxed structure and formation energy", "method": {"name": "r²SCAN+rVV10", "program": "our DFT code"}, "notes": ["A learned potential took the relaxation's first steps, and DFT finished it. No distortion of lower symmetry was looked for, except any that an order of spins or orbitals brings, so the crystal may be unstable against one.", "The values with spin–orbit coupling rest on a further run, with no atom moved. All the others leave it out. In our tests on six compounds, our DFT code and VASP differed by 0.01 eV per atom on average in the coupling's effect on the formation energy.", "The hull is built from a list of measured and predicted phases of these elements, in the same method. Most of those were relaxed by a learned potential and then loosely by DFT, which in a few left the potential's cell as it was.", "In our tests the cohesive energies of 22 transition metals missed by 0.4 eV per atom on average, and a compound carries its elements' errors in proportion.", "A crystal with this formula and space group has been made, but this one began from another, predicted structure, and needn't have the same arrangement of atoms.", "The formation energy is relative to bcc K, fcc Pt and trigonal Te.", "Without spin–orbit coupling, a narrow gap in r²SCAN+rVV10 of a compound of Sb, Te, Hg or Tl can be too wide as well as too narrow."], "structure": {"cell": {"a": 4.039, "b": 5.704, "c": 14.586}, "sites": [["K", "4i", 0, 0, 0.3615], ["Pt", "2b", 0, 0.5, 0.5], ["Te", "4i", 0, 0, 0.1179]], "relaxed_in": "r²SCAN+rVV10", "before_relaxation": {"source": "a calculated one from the Alexandria database", "space_group": "Immm", "cell": {"a": 4.089, "b": 5.794, "c": 14.896}, "sites": [["K", "4i", 0, 0, 0.3605], ["Pt", "2b", 0, 0.5, 0.5], ["Te", "4i", 0, 0, 0.1156]]}}, "values": {"formation_energy_eV_per_atom": -0.909, "energy_above_hull_meV_per_atom": 24, "cohesive_energy_eV_per_atom": 3.5, "band_gap_eV": 0.86, "gap_is_direct": false, "least_direct_gap_eV": 1.4, "density_g_per_cm3": 5.22, "volume_Å3_per_atom": 33.6, "magnetic_order": "none", "formation_energy_with_spin_orbit_eV_per_atom": -0.884, "band_gap_with_spin_orbit_eV": 0.84, "least_direct_gap_with_spin_orbit_eV": 1.29, "dimensions_of_bonding": 3, "is_polar": false, "nearest_neighbours_Å": {"Pt–Te": 2.65, "K–Pt": 3.49}, "neighbours": {"K": "2 Pt at 3.49 Å, 5 Te (4 at 3.51 and 1 at 3.55 Å) and 3 K at 4.04 Å", "Pt": "4 Te at 2.65 Å and 4 K at 3.49 Å [PtTe₄ square, angles 81 to 99°]", "Te": "2 Pt at 2.65 Å (99° apart) and 5 K (4 at 3.51 and 1 at 3.55 Å)"}, "lowest_mixture_of_other_formulas": [{"formula": "K2Te", "space_group": "Fm-3m", "share_of_atoms": 0.48, "formation_energy_eV_per_atom": -1.205, "structure_is_from": "the Materials Project"}, {"formula": "KPt2Te3", "space_group": "R-3m", "share_of_atoms": 0.48, "formation_energy_eV_per_atom": -0.64, "structure_is_by_analogy": true}, {"formula": "Pt", "share_of_atoms": 0.04}], "energy_above_that_mixture_meV_per_atom": -24}, "notes_on_the_results": {"notes": ["Through its 4 Te, Pt shares edges with 2 Pt. That count leaves out K.", "The crystal lies 24 meV per atom above another structure of this formula, one from the Materials Project in space group Immm too but with its atoms arranged differently. That structure has a formation energy of −0.933 eV per atom and 31.7 Å³ per atom, and is listed with 5 atoms in its primitive cell. On its own mesh of k-points, that structure's gap is 1.1 eV in r²SCAN+rVV10.", "No moments survive from a start with parallel spins.", "The band gap is indirect, from the zone-boundary point k = (0, 0, 1) to a point near k = (0.26, 0.01, 1). The least direct gap lies at a point near k = (0.22, 0, 1). Here k is in the reciprocal axes of the conventional cell."], "on_the_method": {"known_error": "On compounds with a large volume per atom in our tests, it missed measured formation enthalpies by 0.06 eV per atom and volumes by 1.7% on average. Its competing phases and elements may have used any of our builds. Put on one zero, their energies agreed within 0.13 meV per atom in nine of ten, but about one magnetic run in fifty ended in another state."}}, "run_times": {"relaxation_and_ground_state": ["The learned potential PET-MAD, first guess at the structure, which DFT may not use (5 atoms): 16 s on 4 vCPUs (Intel Xeon).", "Our DFT code, r²SCAN+rVV10 single point, 3 runs (5 atoms): from 7 s (72 k-points) to 12 s (48 k-points, spin-polarised) on 4 vCPUs (Intel Xeon), summing to 30 s.", "Our DFT code, r²SCAN+rVV10 relaxation (5 atoms, 48 k-points, 6 steps): 16 s on 4 vCPUs (Intel Xeon).", "Our DFT code, r²SCAN+rVV10 single point with band energies (5 atoms, 160 k-points, bands at 165 k-points): 11 s on 16 vCPUs (Intel Xeon).", "Our DFT code, r²SCAN+rVV10 single point with band energies, 2 runs (5 atoms, 160 k-points): 11 s (bands at 23 k-points) and 11 s (bands at 15 k-points) on 4 vCPUs (Intel Xeon).", "Our DFT code, r²SCAN+rVV10+SOC single point with band energies (5 atoms, 72 k-points, bands at 13 k-points): 18 s on 4 vCPUs (Intel Xeon).", "Together these used 9.7 vCPU-minutes."]}}